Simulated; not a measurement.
{"formula": "La12Pd5Sn", "space_group": "Immm", "property": "orbital make-up of the electronic states", "method": {"name": "r²SCAN, with Löwdin's projections of the states", "program": "our DFT code", "known_error": "In our tests on 61 crystals, our DFT code and VASP agreed within 0.05 eV on a centre and 1 point on a share nine times in ten, but another choice of orbitals often changes a share by 10 to 60% of itself, and typically moves a centre by 0.1 eV, or by 0.3 for an early metal's d and 0.7 for a metal's p."}, "notes": ["Our DFT code projects the states on free atoms' orbitals, made orthogonal by Löwdin's method, and our own script averages over energy, so counts and shares are approximate.", "A shell's centre is the mean energy of the middle 80% of its filled states, over all its element's atoms, and its marks are the means around their 10% and 90% points. Its count includes its share of the bonds, so a formally empty shell has one too.", "Energies are from the Fermi level, and states are counted down to −12 eV, or −17 for La 5d, Sn 5s and Sn 5p. A shell may have gaps between its marks, so its centre is a mean and needn't be a level. Weight in a distant band can pull a mark far out, and the centre too.", "Densities of states are of both spins, and are converged to about 5%, except beside narrow peaks and in dips. Those at the Fermi level are averaged over about 0.1 eV, so beside a steep edge they take in its tail.", "The rest of the states lies in shells that aren't named, such as most elements' outer s, or in no orbital, as between the atoms. Most metals' empty p shells aren't projected on, so their neighbours' counts and shares take in part of that weight.", "The d shell of La is wide enough to take in part of the neighbours' states, so its weight in the filled states and at the Fermi level can be too high.", "The f shell of La is empty in the free atom, so its count is mixed in from other states, and its weight in the filled states and at the Fermi level depends much on the projection.", "These states are calculated without spin–orbit coupling, which would split Sn 5p."], "structure": {"cell": {"a": 9.894, "b": 10.37, "c": 10.841}, "sites": [["La", "8l", 0, 0.186, 0.2112], ["La", "8m", 0.3031, 0, 0.3266], ["La", "8n", 0.297, 0.1792, 0], ["Pd", "2a", 0, 0, 0], ["Pd", "4g", 0, 0.358, 0], ["Pd", "4j", 0.5, 0, 0.1325], ["Sn", "2c", 0.5, 0.5, 0]], "relaxed_in": "r²SCAN", "starting_structure": "a calculated one from the Alexandria database"}, "values": {"filled_shells": {"La 5d": {"electrons_per_atom": 2.1, "centre_eV": -1.52, "lower_mark_eV": -3.8, "upper_mark_eV": -0.2}, "La 4f": {"electrons_per_atom": 0.1, "centre_eV": -1.69, "lower_mark_eV": -3.9, "upper_mark_eV": -0.2}, "Pd 4d": {"electrons_per_atom": 9.1, "centre_eV": -3.64, "lower_mark_eV": -4.3, "upper_mark_eV": -3.0}, "Sn 5s": {"electrons_per_atom": 1.4, "centre_eV": -7.23, "lower_mark_eV": -7.3, "upper_mark_eV": -6.3}, "Sn 5p": {"electrons_per_atom": 3.0, "centre_eV": -1.88, "lower_mark_eV": -2.7, "upper_mark_eV": -0.9}}, "states_at_the_fermi_level_per_eV_per_atom": 0.95, "mean_states_per_eV_per_atom_in_ranges_from_the_fermi_level": {"−1.5 to 0 eV": 0.8, "−0.3 to 0 eV": 0.83, "0 to 0.3 eV": 1.07, "0 to 1.5 eV": 1.67}, "shares_at_the_fermi_level_percent": {"La 5d": 73, "La 4f": 7, "Pd 4d": 4, "Sn 5p": 2, "the rest": 14}, "states_at_the_fermi_level_per_eV_per_atom_of_its_element": {"La 5d": 1.04, "La 4f": 0.1, "Pd 4d": 0.12, "Sn 5s": 0.025, "Sn 5p": 0.33}}, "ground_state": {"method": "r²SCAN", "program": "our DFT code", "energy_above_hull_meV_per_atom": 32, "magnetic_order": "none"}, "notes_on_the_results": {"notes": ["Within 1.5 eV of the Fermi level the density of states, per eV and atom and averaged over about 0.1 eV, is highest (2.85) at the upper end of that range. Within 1.5 eV of the Fermi level it is lowest (0.57) at the lower end of that range."]}, "run_times": {"this_property": ["Our DFT code, r²SCAN single point with density of states (18 atoms, 5×5×5 k-mesh, 9×9×9 k-mesh for the density of states): 2.8 min on 16 vCPUs (Intel Xeon)."]}}